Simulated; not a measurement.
{"formula": "LiFeO2", "space_group": "R-3m", "property": "Bader charges", "method": {"name": "r²SCAN+U (U = 2.5 eV on Fe), with Bader's analysis of the density", "program": "our DFT code", "known_error": "In our tests on over 100 crystals, our DFT code's and VASP's mean charges of an element differed by 0.01 e in the median, and by about 0.3 e at most, in perchlorates, where our DFT code's match a calculation with all the electrons."}, "notes": ["A Bader charge is not an oxidation state: in a salt it's usually smaller, and in an alloy it also counts how the atoms share the space.", "Our own script averages the atoms' charges, and gives any maximum of the density on a bond between two like atoms of a non-metal or metalloid to those atoms.", "The remaining notes are on the crystal's structure and ground state.", "A real form can lie above another if it is made at high pressure or temperature. DFT can also misrank two forms, as r²SCAN puts rutile above anatase, and hcp Co above bcc.", "In our tests on oxides, the gap in r²SCAN with a U missed measured ones by 0.5 eV on average, and was about as often too wide as too narrow.", "r²SCAN+U can choose the wrong magnetic order, or give one to a crystal that really has none."], "caution": "The crystal's structure or ground state is in some doubt; see the notes after the results.", "structure": {"cell": {"a": 2.956, "c": 14.511}, "sites": [["Li", "3a", 0, 0, 0], ["Fe", "3b", 0, 0, 0.5], ["O", "6c", 0, 0, 0.2435]], "relaxed_in": "r²SCAN+U (U = 2.5 eV on Fe)", "starting_structure": "a calculated one from the Materials Project"}, "values": {"mean_charges_e": {"Li": 0.9, "Fe": 1.87, "O": -1.39}, "mean_basin_volumes_Å3": {"Li": 3.0, "Fe": 7.4, "O": 13.1}}, "ground_state": {"method": "r²SCAN+U", "program": "our DFT code", "energy_above_hull_meV_per_atom": 27, "magnetic_order": "antiferromagnetic"}, "notes_on_the_results": {"notes": ["The remaining notes are on the crystal's structure and ground state.", "The crystal lies 27 meV per atom above another structure of this formula, one from the Materials Project in space group I4_1/amd."]}, "run_times": {"this_property": ["Our DFT code, r²SCAN+U single point with Bader charges (8 atoms, 675 k-points, spin-polarised): 18 s on 4 vCPUs (AMD EPYC)."]}}